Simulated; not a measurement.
{"formula": "HoScS3", "space_group": "Pnma", "property": "Bader charges", "method": {"name": "r²SCAN, with Bader's analysis of the density", "program": "our DFT code", "known_error": "In our tests on ten compounds of lanthanides with 4f in the core, our DFT code's charge on the lanthanide was 0.03 to 0.08 e higher than VASP's, and no other element's differed by more."}, "notes": ["A Bader charge is not an oxidation state: in a salt it's usually smaller, and in an alloy it also counts how the atoms share the space.", "Our own script averages the atoms' charges, and gives any maximum of the density on a bond between two like atoms of a non-metal or metalloid to those atoms.", "The remaining notes are on the crystal's structure and ground state.", "Ho is calculated as trivalent, with its 4f electrons held in the core, so their moment and levels are left out. Its PAW file is pslibrary's, regenerated with an added f projector that was set by agreement with VASP.", "The gap in r²SCAN is usually too narrow, but the 4f levels that are left out, above all Pr's and Tb's, can really lie inside a wide gap, and make the real one narrower still."], "values": {"mean_charges_e": {"Ho": 2.0, "Sc": 1.87, "S": -1.29}, "mean_basin_volumes_Å3": {"Ho": 15.4, "Sc": 9.8, "S": 26.7}}, "structure": {"cell": {"a": 6.975, "b": 9.511, "c": 6.353}, "sites": [["Ho", "4c", 0.1008, 0.25, 0.4585], ["Sc", "4a", 0, 0, 0], ["S", "4c", 0.4504, 0.25, 0.6467], ["S", "8d", 0.1843, 0.5722, 0.6761]], "relaxed_in": "r²SCAN", "starting_structure": "a calculated one from the Materials Project"}, "ground_state": {"method": "r²SCAN", "program": "our DFT code", "energy_above_hull_meV_per_atom": 9, "magnetic_order_without_4f_moments": "none"}, "notes_on_the_results": {"notes": ["The remaining notes are on the crystal's structure and ground state.", "The crystal's relaxation began in space group Pna2_1 with 20 atoms in the primitive cell, and ended within 0.03 Å of the higher symmetry of space group Pnma."]}, "run_times": {"this_property": ["Our DFT code, r²SCAN single point with Bader charges (20 atoms, 96 k-points): 36 s on 4 vCPUs (AMD EPYC)."]}}